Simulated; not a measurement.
{"material": "amorphous SiO₂/largely crystalline HfO₂ with an oxide layer of 75% Ce and 25% Lu", "family": "dipole layers between amorphous silica and largely crystalline hafnia", "design": {"dopant": "Lu", "codopant": "Ce", "share": 75}, "added_cations_1e14_per_cm2": {"Ce": 5.44, "Lu": 1.81}, "method": "Learned potentials made this structure. NEP89 quenched the two films, and PET-MAD relaxed them, and then, with every mass set to 25 u, melted the middle of the stack at 5000 K, held it at 3200 K for 4.5 ps, cooled it to 1400 K in 9 ps and then to 100 K, and relaxed it. r²SCAN at 500 eV (PAW, Γ point, dipole correction) then relaxed it for up to 12 steps, towards 0.12 eV/Å. Atoms tagged 0 stayed where the potentials put them, and those tagged 2 moved as one body. The undoped stacks' and crystalline oxides' values were calculated beforehand in the DFT code, with the same PAW files. A threshold shift is the vacuum step of a blank, which is the same stack with a layer of HfO₂, less this stack's.", "check_against_measurements": "This method missed its check: for six elements, differences between mean shifts were 0.32 V off, where 0.25 was allowed and predicting no change gives 0.44. That supports a large change's direction, and not its size. The other quantities are unchecked. No measured shift was compared for Ce. No measured shift was compared for Lu.", "limits": "There is no silicon channel, gate metal or fixed charge, and the layer was put at the interface by hand. The potentials have no explicit long-range electrostatics. PET-MAD's energies favour large dipoles more than r²SCAN's do, so it probably exaggerates differences between layers. The slab's free faces can set its gap. The melt's height is fixed by an assumed volume for each oxide, which the added thickness mostly repeats.", "note": "This is one small glass. Its step scatters from glass to glass by 0.6 to 1.2 V, depending on the layer, so only the mean of many is a prediction. A state's shares are as the DFT code divides it among the atoms, and another division would give other shares.", "zero_of_the_shifts": "The blank only adds HfO₂ to HfO₂, which should shift nothing, yet its vacuum step lies 0.26 ± 0.05 V from that of the stack with no layer, for an unknown cause. So the zero of these shifts is unsure by about that much, and those from the blank were mostly more negative than the measured ones.", "threshold_shift_of_all_cells_V": {"mean": -0.427, "standard_error": 0.062, "cells": 127, "mean_from_the_stack_with_no_layer": -0.159}, "r2SCAN": {"vacuum_step_hafnia_less_silica_eV": -0.93, "slab_gap_eV": 1.099, "highest_filled_state_shares": {"Si": 0.02, "O": 0.89, "Hf": 0.0, "Ce": 0.02, "Lu": 0.06}, "lowest_empty_state_shares": {"Si": 0.0, "O": 0.03, "Hf": 0.0, "Ce": 0.97, "Lu": 0.0}, "threshold_shift_V": -0.443, "largest_force_left_eV_per_angstrom": 0.05, "dopants": {"Ce": {"effective_coordination_number": 3.86, "oxygen_bond_angstrom": 2.148, "share_of_its_oxygens_on_Si": 0.38, "share_of_its_oxygens_on_Hf": 0.38}, "Lu": {"effective_coordination_number": 4.97, "oxygen_bond_angstrom": 2.176, "share_of_its_oxygens_on_Si": 0.55, "share_of_its_oxygens_on_Hf": 0.27}}, "Si_O_Si_bridges": 42, "oxygens_on_one_Si": 14, "O_O_bonds": 0}, "structure_from_the_learned_potentials": {"cell_angstrom": [10.5, 10.5, 29.0], "elements": "Si Si Si O Si O Si O O O O Si Si Si Si O O Si O Si Si O O Si O Si O O Si O O Si O Si O Si Si O Si Si Si O O O O O O O O Si O O O O Si O O O O O O O O O O O O O O O O O O Hf Hf O O O O O O O O O Hf O O O O O O O O Hf O O O Hf O Hf O O Hf O Hf Hf Hf O O O Hf O O Hf Hf O O Hf O O Hf Hf O O O Hf Hf O O Hf Hf O Hf O O O O Hf Hf O O Hf O O Ce O O Ce O Ce O Lu O O O Ce O Lu Ce O O O O Ce O O O", "tags": "10111100011101110101110110100110100001000111000001010100100100000101011121111211211122212221211122121122112222222211222211212111121121211212122111111111111111111111111", "positions_angstrom": [[3.423, 4.485, 15.496], [4.583, 10.281, 6.01], [5.894, 7.665, 10.932], [1.738, 0.673, 14.262], [9.708, 9.415, 11.551], [8.458, 3.985, 9.923], [7.96, 3.932, 8.395], [3.571, 0.845, 5.252], [2.392, 4.998, 7.514], [4.59, 7.002, 11.753], [5.987, 6.849, 9.562], [8.702, 6.645, 11.946], [2.43, 1.911, 5.769], [3.901, 9.805, 10.815], [5.215, 2.468, 10.419], [3.299, 0.555, 9.842], [4.439, 0.126, 7.612], [3.059, 7.048, 11.016], [9.932, 1.533, 7.268], [7.589, 3.895, 11.269], [7.858, 1.107, 10.986], [5.538, 9.055, 16.643], [4.771, 2.489, 8.79], [5.162, 0.123, 16.708], [6.04, 3.82, 10.748], [3.667, 1.329, 8.414], [5.403, 9.189, 10.586], [2.744, 3.464, 5.34], [8.448, 7.494, 6.566], [9.784, 5.654, 12.628], [3.773, 10.286, 12.354], [3.612, 7.319, 6.297], [3.162, 6.24, 9.606], [7.721, 10.218, 5.828], [0.664, 5.128, 5.648], [2.115, 6.365, 8.345], [6.062, 6.389, 8.035], [3.569, 5.072, 13.972], [2.249, 4.91, 5.889], [8.604, 1.15, 8.121], [9.87, 1.815, 5.664], [1.947, 6.619, 12.031], [10.106, 8.928, 10.044], [8.903, 6.668, 10.297], [9.361, 3.34, 5.327], [0.924, 1.578, 5.199], [7.606, 2.42, 7.937], [9.434, 7.773, 7.844], [8.337, 8.736, 5.526], [9.913, 7.472, 9.343], [4.711, 6.505, 7.175], [4.164, 2.38, 11.65], [7.852, 10.403, 7.441], [8.309, 10.255, 11.706], [9.651, 4.77, 6.07], [9.295, 4.494, 7.643], [0.721, 6.56, 9.108], [6.132, 10.405, 5.483], [3.072, 6.178, 5.24], [7.531, 5.214, 12.173], [4.128, 8.732, 5.71], [7.008, 7.414, 7.26], [8.808, 6.131, 5.736], [6.715, 4.896, 8.025], [2.352, 7.602, 7.306], [6.438, 10.407, 18.621], [8.712, 0.802, 5.085], [9.514, 8.101, 12.494], [2.51, 1.845, 7.396], [8.883, 1.08, 9.7], [7.144, 7.547, 11.933], [2.861, 8.602, 10.542], [8.493, 1.706, 23.842], [2.78, 6.846, 19.687], [0.244, 1.621, 18.634], [4.413, 5.184, 20.171], [1.278, 3.189, 12.696], [8.463, 3.456, 21.887], [0.496, 6.733, 14.927], [6.684, 3.54, 14.528], [0.808, 8.692, 23.915], [4.249, 6.981, 18.303], [4.298, 3.391, 18.324], [0.553, 9.188, 16.244], [4.617, 5.194, 22.372], [8.496, 8.698, 23.851], [8.46, 10.445, 21.895], [6.802, 6.568, 18.596], [5.737, 3.447, 22.075], [3.247, 1.698, 23.854], [8.466, 6.956, 21.886], [4.348, 1.642, 20.255], [0.493, 6.95, 22.086], [2.825, 3.394, 19.73], [1.586, 7.093, 17.954], [9.216, 5.21, 20.23], [3.248, 8.689, 23.842], [7.207, 6.947, 23.468], [1.825, 5.094, 19.755], [9.873, 5.202, 22.373], [1.921, 4.782, 16.014], [9.383, 4.745, 16.031], [7.201, 3.452, 23.468], [3.214, 6.928, 21.894], [8.539, 7.024, 19.663], [2.962, 10.498, 19.76], [9.873, 8.697, 22.385], [3.207, 10.451, 21.897], [3.208, 3.438, 21.888], [3.246, 5.185, 23.848], [9.873, 1.7, 22.38], [0.806, 1.7, 23.91], [0.803, 5.2, 23.906], [7.204, 10.449, 23.476], [8.108, 10.413, 19.834], [7.222, 8.57, 20.034], [0.485, 3.45, 22.089], [1.958, 10.445, 23.485], [6.057, 8.695, 23.9], [0.486, 10.447, 22.102], [8.339, 3.409, 19.821], [5.724, 8.408, 18.658], [6.052, 5.198, 23.897], [6.155, 1.445, 16.607], [8.493, 5.206, 23.839], [0.408, 5.985, 16.687], [5.676, 1.907, 18.702], [6.255, 0.215, 13.758], [1.743, 1.649, 20.167], [1.956, 6.941, 23.479], [0.423, 8.811, 18.304], [9.464, 10.46, 18.369], [4.616, 1.699, 22.378], [9.724, 8.656, 20.186], [6.054, 1.704, 23.901], [9.569, 1.722, 20.311], [4.423, 8.878, 20.145], [4.624, 8.693, 22.375], [5.286, 5.193, 18.252], [5.732, 10.448, 22.091], [4.717, 5.103, 16.279], [1.957, 3.446, 23.477], [5.739, 6.944, 22.077], [10.336, 1.754, 16.361], [5.758, 5.57, 13.774], [6.308, 1.223, 10.503], [1.876, 8.727, 19.86], [1.983, 1.454, 12.243], [7.114, 1.772, 20.097], [5.39, 1.909, 14.012], [4.102, 0.5, 17.94], [4.812, 9.069, 14.174], [9.494, 3.207, 18.252], [0.439, 10.272, 12.147], [9.559, 7.188, 17.919], [0.976, 8.823, 14.273], [6.859, 3.725, 18.396], [1.146, 5.275, 13.358], [8.571, 2.969, 16.2], [1.582, 0.061, 18.158], [4.193, 0.284, 15.386], [1.829, 2.732, 17.923], [8.021, 2.45, 11.939], [2.112, 1.371, 16.188], [3.586, 2.861, 15.305], [2.868, 8.332, 14.343], [5.958, 7.29, 14.537]]}, "structure_after_r2SCAN": {"cell_angstrom": [10.5, 10.5, 29.0], "elements": "Si Si Si O Si O Si O O O O Si Si Si Si O O Si O Si Si O O Si O Si O O Si O O Si O Si O Si Si O Si Si Si O O O O O O O O Si O O O O Si O O O O O O O O O O O O O O O O O O Hf Hf O O O O O O O O O Hf O O O O O O O O Hf O O O Hf O Hf O O Hf O Hf Hf Hf O O O Hf O O Hf Hf O O Hf O O Hf Hf O O O Hf Hf O O Hf Hf O Hf O O O O Hf Hf O O Hf O O Ce O O Ce O Ce O Lu O O O Ce O Lu Ce O O O O Ce O O O", "tags": "10111100011101110101110110100110100001000111000001010100100100000101011121111211211122212221211122121122112222222211222211212111121121211212122111111111111111111111111", "positions_angstrom": [[3.273, 4.63, 15.324], [4.583, 10.281, 6.01], [5.836, 7.699, 10.906], [1.681, 0.775, 14.097], [9.627, 9.432, 11.499], [8.428, 3.994, 9.931], [7.96, 3.932, 8.395], [3.571, 0.845, 5.252], [2.392, 4.998, 7.514], [4.543, 7.031, 11.733], [5.948, 6.867, 9.552], [8.638, 6.664, 11.884], [2.43, 1.911, 5.769], [3.834, 9.836, 10.82], [5.166, 2.497, 10.419], [3.251, 0.562, 9.817], [4.439, 0.126, 7.612], [3.012, 7.078, 11.017], [9.932, 1.533, 7.268], [7.554, 3.92, 11.272], [7.805, 1.132, 10.994], [5.247, 9.24, 16.487], [4.771, 2.489, 8.79], [4.972, 0.344, 16.703], [6.0, 3.83, 10.784], [3.667, 1.329, 8.414], [5.334, 9.22, 10.578], [2.744, 3.464, 5.34], [8.448, 7.494, 6.566], [9.73, 5.66, 12.533], [3.686, 10.356, 12.339], [3.612, 7.319, 6.297], [3.14, 6.252, 9.62], [7.721, 10.218, 5.828], [0.664, 5.128, 5.648], [2.115, 6.365, 8.345], [6.062, 6.389, 8.035], [3.588, 4.987, 13.753], [2.249, 4.91, 5.889], [8.604, 1.15, 8.121], [9.87, 1.815, 5.664], [1.894, 6.673, 12.036], [10.057, 8.943, 10.008], [8.849, 6.674, 10.241], [9.361, 3.34, 5.327], [0.924, 1.578, 5.199], [7.606, 2.42, 7.937], [9.434, 7.773, 7.844], [8.337, 8.736, 5.526], [9.902, 7.47, 9.331], [4.711, 6.505, 7.175], [4.041, 2.441, 11.577], [7.852, 10.403, 7.441], [8.226, 10.261, 11.699], [9.651, 4.77, 6.07], [9.295, 4.494, 7.643], [0.715, 6.561, 9.105], [6.132, 10.405, 5.483], [3.072, 6.178, 5.24], [7.473, 5.255, 12.153], [4.128, 8.732, 5.71], [7.008, 7.414, 7.26], [8.808, 6.131, 5.736], [6.715, 4.896, 8.025], [2.352, 7.602, 7.306], [5.975, 10.655, 18.329], [8.712, 0.802, 5.085], [9.458, 8.111, 12.428], [2.51, 1.845, 7.396], [8.841, 1.087, 9.71], [7.096, 7.569, 11.884], [2.798, 8.63, 10.546], [8.023, 1.939, 23.642], [2.349, 7.079, 19.507], [-0.184, 1.829, 18.411], [3.912, 5.45, 19.996], [1.179, 3.262, 12.747], [7.993, 3.689, 21.688], [0.189, 6.925, 14.817], [6.526, 3.671, 14.4], [0.338, 8.925, 23.716], [3.824, 7.224, 18.112], [3.81, 3.661, 18.125], [0.338, 9.444, 16.054], [4.147, 5.427, 22.172], [8.026, 8.931, 23.652], [7.99, 10.678, 21.696], [6.386, 6.806, 18.431], [5.267, 3.68, 21.876], [2.777, 1.931, 23.654], [7.996, 7.189, 21.686], [3.896, 1.894, 20.066], [0.023, 7.183, 21.886], [2.338, 3.646, 19.534], [1.228, 7.318, 17.74], [8.804, 5.417, 19.994], [2.778, 8.922, 23.642], [6.737, 7.18, 23.268], [1.343, 5.349, 19.538], [9.403, 5.435, 22.173], [1.759, 5.068, 15.685], [9.218, 4.784, 15.81], [6.731, 3.684, 23.268], [2.744, 7.16, 21.694], [8.139, 7.249, 19.45], [2.535, 10.731, 19.591], [9.403, 8.93, 22.185], [2.737, 10.684, 21.697], [2.738, 3.671, 21.688], [2.776, 5.418, 23.648], [9.403, 1.932, 22.18], [0.336, 1.933, 23.71], [0.333, 5.433, 23.706], [6.734, 10.682, 23.276], [7.699, 10.647, 19.608], [6.811, 8.832, 19.811], [0.015, 3.682, 21.89], [1.488, 10.678, 23.285], [5.587, 8.928, 23.7], [0.016, 10.68, 21.902], [7.918, 3.615, 19.627], [5.3, 8.606, 18.496], [5.582, 5.431, 23.697], [5.835, 1.764, 16.502], [8.023, 5.439, 23.639], [0.117, 6.118, 16.53], [5.229, 2.228, 18.57], [6.131, 0.482, 13.779], [1.298, 1.884, 19.962], [1.486, 7.174, 23.279], [0.035, 9.014, 18.074], [9.046, 10.655, 18.125], [4.146, 1.932, 22.178], [9.292, 8.888, 19.971], [5.584, 1.937, 23.701], [9.156, 1.939, 20.098], [3.99, 9.113, 19.962], [4.154, 8.926, 22.175], [4.853, 5.448, 18.127], [5.262, 10.681, 21.891], [4.524, 5.318, 16.102], [1.487, 3.678, 23.277], [5.269, 7.177, 21.877], [10.117, 1.851, 16.078], [5.704, 5.734, 13.729], [6.25, 1.254, 10.547], [1.44, 8.955, 19.655], [1.838, 1.547, 12.119], [6.69, 1.956, 19.91], [5.058, 2.064, 13.959], [3.699, 0.734, 17.762], [4.702, 9.222, 14.209], [8.82, 3.176, 17.913], [0.34, 10.316, 12.08], [9.205, 7.358, 17.713], [0.91, 8.924, 14.138], [6.314, 4.049, 18.496], [1.047, 5.354, 13.368], [8.359, 2.976, 15.754], [1.181, 0.305, 17.995], [4.006, 0.482, 15.316], [1.31, 3.047, 17.735], [8.021, 2.479, 11.933], [1.871, 1.48, 16.083], [3.354, 3.0, 15.321], [2.816, 8.356, 14.329], [5.924, 7.478, 14.456]]}, "run_times": ["melt and quench of 2 cells with the learned potential PET-MAD, 64 runs (167 atoms): 2,022 to 11,481 s each on 4 vCPUs (AMD EPYC, Intel Xeon).", "r²SCAN relaxation, 128 runs (167 atoms): 419 to 11,751 s each on 16 vCPUs (AMD EPYC, Intel Xeon).", "HSE06 single point, 4 runs (167 atoms): 603 to 1,278 s each on 16 vCPUs (AMD EPYC, Intel Xeon)."]}